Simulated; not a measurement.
{"formula": "Y2MgSn", "space_group": "P4/mmm", "property": "magnetic moments under pressure", "method": {"name": "r²SCAN, from cells of slightly less and more volume with the shape and atoms relaxed, at 0 K", "program": "dft", "known_error": "In our tests of r²SCAN on three strongly magnetic metals, the net moment's fall with pressure was within 12% of the measured one in two of them, but three times too small in YFe₂, and in 29 crystals whose d ln m/d ln V was 1 or more, another meta-GGA found no magnetic order in half, and typically differed by a factor of two in the rest."}, "notes": ["The values leave out spin–orbit coupling.", "The remaining notes are on the crystal's structure and ground state.", "r²SCAN can give a metal moments that are too large, or that the real one lacks, and can choose the wrong order."], "values": {"log_moment_slope_with_log_volume": 1.13, "hydrostatic_bulk_modulus_GPa": 54.8}, "structure": {"cell": {"a": 4.892, "c": 4.42}, "sites": [["Y", "2e", 0, 0.5, 0.5], ["Mg", "1a", 0, 0, 0], ["Sn", "1c", 0.5, 0.5, 0]], "relaxed_in": "r²SCAN", "starting_structure": "a calculated one from the Alexandria database"}, "ground_state": {"method": "r²SCAN", "program": "dft", "energy_above_hull_meV_per_atom": 109, "magnetic_order": "antiferromagnetic"}, "notes_on_the_results": {"notes": ["With 2% less and more volume (steps of 0.02 in ln V), and the shape and atoms relaxed, in the same magnetic order, the pressure changes by +1.14 and −1.05 GPa, which is a bulk modulus of 54.8 GPa. Each 1% of volume changes a by 0.40% and c by 0.20%.", "The integral of the spin density's size, which is 0.25 μB per atom, changes by −2.34% when squeezed and by +2.20% when stretched, so d ln m/d ln V is 1.13."]}, "run_times": {"this_property": ["r²SCAN relaxation in a fixed cell, 7 runs (8 atoms, 392 k-points, spin-polarised, 1 step): 9 to 16 s each on 16 vCPUs (Intel Xeon), summing to 85 s."]}}